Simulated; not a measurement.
{"material": "Fe₂As on GaN(0001)", "family": "contacts to nitride semiconductors", "design": {"semiconductor": "GaN", "face": "(0001)", "contact": "Fe2As"}, "name": "Fe₂As on GaN(0001)", "semiconductor": "GaN", "semiconductor_face": "(0001)", "contact": "Fe2As", "contact_structure": "relaxed from COD 1011298", "contact_space_group": "P4/nmm", "spin": "collinear, started from parallel moments", "terminating_element": null, "segregated_element": null, "method": "Periodic cells of alternating semiconductor and contact, each with two interfaces and its own orientation of the contact, which takes the strain. The learned potential PET-MAD chose each cell's endings and arrangement. Our DFT code then relaxed all but the semiconductor's middle in r²SCAN (PAW, 480 eV). That build's own runs of the bulk crystals set its energies and levels against tables of the crystals' lattices, energies of formation and HSE06 band edges. Those tables and the comparison with measurements were made beforehand, with older builds of our DFT code. A barrier joins r²SCAN's Fermi level to the bulk's HSE06 band edges through the electrostatic potential in that middle, with spin–orbit coupling in the valence edge. It is the named face's, and the interface energy is the mean of that face's and the opposite one's. The interface energy is against the bulk semiconductor and the strained contact, whose strain energy is r²SCAN's, at the chemical potentials given, which are in the middle of any range that is left free, and against the pure element for any added atoms. What any stress in that crystal adds to their difference is taken out. The comparison with measurements doesn't test that strain energy. The interface energy with no reservoir has each cell at the potentials that favour it least, of those that the two crystals allow. A relaxation has settled once its forces are under 0.12 eV/Å and the next step promises under 0.03 eV, or once they are under 0.35 eV/Å and two steps have gained under 0.03 eV.", "check_against_measurements": {"summary": "This method failed its comparison with measurements on such contacts. Against published electron barriers of 13 contacts on GaN and AlN, it was 1.16 eV off (root mean square), though studies of n-type and p-type layers differ by more than that among themselves. Within one study, the difference between two contacts was 1.00 eV off, which is worse than the 0.42 eV of predicting none. AlGaN₂, BN, most compounds and interface energies are unchecked. That comparison came before the search was made to favour stoichiometric faces, and a rerun of most of its cases was still worse than predicting none. The calculated gaps of GaN and AlN are 3.15 and 5.61 eV, against a measured 3.43 (Liu et al., MRS Proceedings) and 6.02 (Physical Review B 82, 075208, 2010). So these values are this method's, and aren't known to be a real contact's.", "properties": {}}, "notes": ["with one cell, the barrier is that of the arrangement found, and another search could give a different one", "on this polar face the barrier is rough, as the potential's slope in the semiconductor's middle is followed in a straight line to the face", "arsenic's chemical potential is against its layers as r²SCAN relaxed them, which lie much further apart than in grey arsenic", "every interface is clean and at 0 K; the search lets the outer 3 to 4 Å of each crystal mix, which for a reactive metal can take up most or all of the contact, as that may be only 11 Å thick", "the search is short and can miss the lowest arrangement, and the barriers have no image lowering or band bending", "the k-mesh is shifted to leave out the zone's centre, so states at a band's very edge aren't sampled; a negative barrier means that the Fermi level lies in the band, and its size is rough", "VASP supplied the band edges' small steps from the k-mesh to the true extrema, and the spin–orbit shift", "in choosing the cells, any more or less N than a stoichiometric face has was priced at whichever end of the semiconductor's range of chemical potentials favours it least", "the search could add or remove outer atoms, so the element that meets the contact needn't be the one that usually ends this face"], "electron_barrier_eV": 0.29, "hole_barrier_eV": 2.86, "hse06_band_gap_eV": 3.15, "interface_energy_J_per_m2": 1.38, "interface_energy_with_no_reservoir_J_per_m2": 1.4, "values_are": "means over the cells", "cells_without_a_result": 0, "barrier_standard_error_eV": 0.27, "barrier_standard_error_is": "from the 0.27 eV by which such a contact's cells usually scatter", "chemical_potentials_against_the_elements_eV": {"Ga": -0.65, "N": -0.65, "Fe": -0.02, "As": -0.04}, "cells": [{"contact_face": "(001)", "contact_strains_percent": [2.6, -1.3], "area_angstrom2": 44.0, "formula": "As19Fe32Ga45N45", "electron_barrier_eV": 0.29, "hole_barrier_eV": 2.86, "interface_energy_J_per_m2": 1.38, "rough_electron_barrier_at_the_opposite_face_eV": 1.08, "k_mesh": [6, 4, 1], "largest_force_eV_per_angstrom": 0.065, "relaxation_settled": true, "thickest_mixed_layer_angstrom": 0.0, "contact_atoms": 51, "contact_atoms_over_3.6_angstrom_from_the_semiconductors": 42, "structure_from_the_learned_potential": {"lattice_angstrom": [[0.0, 5.523, 0.0], [-7.971, -2.761, 0.0], [1.018, 2.153, 38.984]], "species": ["As", "As", "As", "Fe", "Fe", "Fe", "Fe", "Fe", "Fe", "As", "Fe", "As", "Fe", "As", "N", "N", "N", "N", "N", "Ga", "Ga", "Ga", "Ga", "Ga", "N", "N", "N", "N", "N", "Ga", "Ga", "Ga", "Ga", "Ga", "N", "N", "N", "N", "N", "Ga", "Ga", "Ga", "Ga", "Ga", "N", "N", "N", "N", "N", "Ga", "Ga", "Ga", "Ga", "Ga", "N", "N", "N", "N", "N", "Ga", "Ga", "Ga", "Ga", "Ga", "N", "N", "N", "N", "N", "Ga", "Ga", "Ga", "Ga", "Ga", "N", "N", "N", "N", "N", "Ga", "Ga", "Ga", "Ga", "Ga", "N", "N", "N", "N", "N", "Ga", "Ga", "Ga", "Ga", "Ga", "N", "N", "Ga", "N", "N", "N", "Ga", "Ga", "Ga", "Ga", "As", "As", "As", "As", "Fe", "Fe", "Fe", "Fe", "Fe", "Fe", "As", "As", "As", "Fe", "Fe", "Fe", "Fe", "Fe", "Fe", "As", "As", "As", "Fe", "Fe", "Fe", "Fe", "Fe", "Fe", "As", "As", "As", "Fe", "Fe", "Fe", "Fe", "Fe", "Fe"], "cartesian_positions_angstrom": [[-0.652, -0.038, -15.596], [-5.267, 0.064, -15.674], [-3.266, 2.827, -15.321], [-7.239, 1.095, -14.663], [-1.801, 4.201, -14.061], [-4.519, 1.343, -13.935], [-4.499, -1.304, -13.989], [-1.66, 1.239, -13.828], [-7.192, -1.23, -14.367], [-3.157, -0.022, -12.644], [-6.481, 0.117, -12.631], [-0.818, 2.875, -12.512], [-7.878, 2.582, -12.671], [-5.588, 2.786, -12.569], [-3.178, -0.015, -10.719], [-1.514, 2.78, -10.672], [-4.855, 2.774, -10.697], [-6.363, 0.005, -10.675], [0.007, 5.509, -10.701], [-3.189, 1.879, -10.163], [-4.8, -0.914, -10.06], [-1.558, 4.621, -10.038], [-7.909, -0.968, -10.011], [-6.416, 1.81, -9.99], [-3.187, 1.85, -8.182], [-4.773, -0.917, -8.111], [-1.595, 4.607, -8.098], [-7.962, -0.928, -8.072], [-6.378, 1.836, -8.057], [-1.599, 2.758, -7.472], [-3.187, 0.018, -7.474], [-4.769, 2.763, -7.468], [-6.367, -0.006, -7.436], [-0.001, 5.52, -7.427], [-6.376, -0.003, -5.5], [-3.19, 0.008, -5.528], [-4.772, 2.763, -5.521], [0.0, -0.005, -5.494], [-1.596, 2.764, -5.524], [-0.003, 1.841, -4.862], [-4.778, -0.919, -4.865], [-6.368, 1.842, -4.863], [-1.6, 4.604, -4.865], [-3.184, 1.843, -4.864], [-0.0, 1.841, -2.917], [-4.783, -0.92, -2.917], [-6.377, 1.841, -2.917], [-1.594, 4.602, -2.917], [-3.188, 1.841, -2.917], [-6.377, -0.0, -2.277], [-3.188, -0.0, -2.277], [-4.783, 2.761, -2.277], [0.0, 0.0, -2.277], [-1.594, 2.761, -2.277], [-6.377, -0.0, -0.32], [-3.188, -0.0, -0.32], [-4.783, 2.761, -0.32], [0.0, 0.0, -0.32], [-1.594, 2.761, -0.32], [-0.0, 1.841, 0.32], [-4.783, -0.92, 0.32], [-6.377, 1.841, 0.32], [-1.594, 4.602, 0.32], [-3.188, 1.841, 0.32], [-0.0, 1.841, 2.277], [-4.783, -0.92, 2.277], [-6.377, 1.841, 2.277], [-1.594, 4.602, 2.277], [-3.188, 1.841, 2.277], [-6.377, -0.0, 2.917], [-3.188, -0.0, 2.917], [-4.783, 2.761, 2.917], [0.0, 0.0, 2.917], [-1.594, 2.761, 2.917], [-6.379, -0.005, 4.884], [-3.188, -0.005, 4.886], [-4.78, 2.757, 4.887], [0.002, 0.001, 4.886], [-1.588, 2.765, 4.882], [-0.003, 1.839, 5.509], [-4.784, -0.917, 5.493], [-6.381, 1.836, 5.49], [-1.587, 4.598, 5.501], [-3.176, 1.842, 5.489], [-4.79, -0.903, 7.472], [-3.176, 1.843, 7.463], [-0.008, 1.829, 7.502], [-1.577, 4.587, 7.48], [-6.391, 1.842, 7.463], [-4.786, 2.758, 8.013], [-6.394, 0.014, 8.08], [0.002, -0.009, 8.117], [-3.164, 0.002, 8.046], [-1.599, 2.757, 8.122], [-4.797, 2.771, 9.97], [-6.387, 0.026, 10.093], [-6.336, 1.868, 10.693], [-3.138, 0.003, 10.012], [0.01, -0.025, 10.126], [-1.62, 2.728, 10.14], [-4.751, -0.909, 10.513], [-3.255, 1.818, 10.663], [-1.598, 4.583, 10.768], [-7.972, -0.937, 10.769], [-4.599, -1.088, 12.897], [-4.415, 1.616, 12.975], [-7.653, -1.085, 13.219], [-1.68, 4.496, 13.265], [-5.974, 3.006, 14.031], [-5.934, 0.215, 14.27], [-3.342, 3.148, 14.361], [-3.325, 0.213, 14.474], [-0.646, 3.062, 14.778], [-0.666, 0.306, 14.832], [-7.103, 1.663, 15.764], [-2.173, 1.699, 15.865], [-4.641, -1.087, 15.858], [-4.82, 1.919, 16.121], [-6.936, -1.204, 16.054], [-2.262, 4.053, 16.443], [-7.457, 2.35, 17.904], [-4.976, -0.309, 18.026], [-2.699, 2.124, 18.012], [-5.022, 2.237, 18.431], [-2.543, 5.31, 18.317], [-7.525, -0.619, 18.132], [-6.434, 0.848, 19.664], [-3.694, 3.781, 19.63], [-1.032, 0.991, 19.527], [-6.358, 3.716, 19.727], [-3.8, 0.891, 19.984], [-1.073, 3.651, 19.075], [-7.781, 2.382, 20.939], [-5.016, -0.659, 21.179], [-2.338, 2.32, 20.941], [-5.892, 1.287, 22.13], [-2.026, 4.58, 21.37], [-8.044, 0.038, 21.254], [-7.924, 1.769, 23.166], [-4.946, -0.629, 23.478], [-1.97, 2.708, 23.168]]}, "structure_relaxed_in_r2scan": {"lattice_angstrom": [[0.0, 5.523, 0.0], [-7.971, -2.761, 0.0], [1.088, 1.813, 40.679]], "species": ["As", "As", "As", "Fe", "Fe", "Fe", "Fe", "Fe", "Fe", "As", "Fe", "As", "Fe", "As", "N", "N", "N", "N", "N", "Ga", "Ga", "Ga", "Ga", "Ga", "N", "N", "N", "N", "N", "Ga", "Ga", "Ga", "Ga", "Ga", "N", "N", "N", "N", "N", "Ga", "Ga", "Ga", "Ga", "Ga", "N", "N", "N", "N", "N", "Ga", "Ga", "Ga", "Ga", "Ga", "N", "N", "N", "N", "N", "Ga", "Ga", "Ga", "Ga", "Ga", "N", "N", "N", "N", "N", "Ga", "Ga", "Ga", "Ga", "Ga", "N", "N", "N", "N", "N", "Ga", "Ga", "Ga", "Ga", "Ga", "N", "N", "N", "N", "N", "Ga", "Ga", "Ga", "Ga", "Ga", "N", "N", "Ga", "N", "N", "N", "Ga", "Ga", "Ga", "Ga", "As", "As", "As", "As", "Fe", "Fe", "Fe", "Fe", "Fe", "Fe", "As", "As", "As", "Fe", "Fe", "Fe", "Fe", "Fe", "Fe", "As", "As", "As", "Fe", "Fe", "Fe", "Fe", "Fe", "Fe", "As", "As", "As", "Fe", "Fe", "Fe", "Fe", "Fe", "Fe"], "cartesian_positions_angstrom": [[-0.55, -0.001, -15.986], [-5.741, 0.024, -15.959], [-3.218, 2.816, -15.819], [-7.182, 1.345, -14.524], [-1.905, 4.261, -14.229], [-4.458, 1.305, -14.2], [-4.504, -1.311, -14.171], [-1.833, 1.372, -14.23], [-7.15, -1.393, -14.308], [-3.173, 0.008, -12.676], [-6.268, 0.234, -12.632], [-0.787, 2.84, -12.673], [-8.06, 2.536, -12.626], [-5.572, 2.733, -12.651], [-3.188, -0.008, -10.733], [-1.53, 2.761, -10.71], [-4.853, 2.773, -10.704], [-6.36, 0.012, -10.623], [-0.017, 5.517, -10.621], [-3.19, 1.881, -10.174], [-4.81, -0.918, -10.058], [-1.572, 4.593, -10.048], [-7.929, -0.947, -10.019], [-6.419, 1.821, -9.987], [-3.191, 1.846, -8.177], [-4.77, -0.92, -8.098], [-1.605, 4.597, -8.096], [-7.97, -0.92, -8.061], [-6.378, 1.842, -8.043], [-1.606, 2.755, -7.475], [-3.188, 0.015, -7.479], [-4.769, 2.761, -7.471], [-6.37, -0.006, -7.449], [-0.009, 5.522, -7.448], [-6.373, -0.007, -5.495], [-3.189, 0.01, -5.517], [-4.777, 2.761, -5.51], [-0.004, -0.001, -5.495], [-1.599, 2.76, -5.513], [-0.004, 1.841, -4.873], [-4.777, -0.921, -4.874], [-6.375, 1.84, -4.876], [-1.599, 4.602, -4.876], [-3.188, 1.843, -4.87], [0.0, 1.841, -2.917], [-4.783, -0.92, -2.917], [-6.377, 1.841, -2.917], [-1.594, 4.602, -2.917], [-3.188, 1.841, -2.917], [-6.377, 0.0, -2.277], [-3.188, 0.0, -2.277], [-4.783, 2.761, -2.277], [0.0, 0.0, -2.277], [-1.594, 2.761, -2.277], [-6.377, 0.0, -0.32], [-3.188, 0.0, -0.32], [-4.783, 2.761, -0.32], [0.0, 0.0, -0.32], [-1.594, 2.761, -0.32], [0.0, 1.841, 0.32], [-4.783, -0.92, 0.32], [-6.377, 1.841, 0.32], [-1.594, 4.602, 0.32], [-3.188, 1.841, 0.32], [0.0, 1.841, 2.277], [-4.783, -0.92, 2.277], [-6.377, 1.841, 2.277], [-1.594, 4.602, 2.277], [-3.188, 1.841, 2.277], [-6.377, 0.0, 2.917], [-3.188, 0.0, 2.917], [-4.783, 2.761, 2.917], [0.0, 0.0, 2.917], [-1.594, 2.761, 2.917], [-6.385, -0.001, 4.874], [-3.179, -0.002, 4.874], [-4.782, 2.76, 4.876], [-0.005, 0.002, 4.876], [-1.587, 2.762, 4.876], [-0.003, 1.836, 5.524], [-4.783, -0.912, 5.49], [-6.386, 1.84, 5.5], [-1.588, 4.597, 5.52], [-3.179, 1.841, 5.499], [-4.782, -0.9, 7.44], [-3.175, 1.841, 7.451], [-0.009, 1.828, 7.494], [-1.581, 4.592, 7.488], [-6.391, 1.839, 7.455], [-4.783, 2.77, 8.023], [-6.382, 0.001, 8.09], [0.006, -0.01, 8.147], [-3.18, 0.001, 8.086], [-1.599, 2.755, 8.141], [-4.783, 2.791, 9.94], [-6.385, 0.005, 10.054], [-6.297, 1.836, 10.683], [-3.175, 0.001, 10.038], [0.024, -0.029, 10.146], [-1.611, 2.74, 10.127], [-4.776, -0.925, 10.624], [-3.248, 1.835, 10.688], [-1.612, 4.595, 10.788], [-7.963, -0.924, 10.774], [-4.843, -1.019, 13.079], [-4.597, 1.69, 12.859], [-7.793, -0.946, 13.233], [-1.892, 4.583, 13.265], [-6.209, 2.941, 14.613], [-6.224, 0.355, 14.732], [-3.544, 3.096, 14.638], [-3.581, 0.371, 14.706], [-0.864, 3.185, 14.828], [-0.813, 0.428, 14.856], [-7.518, 1.78, 16.458], [-2.247, 1.774, 16.347], [-4.896, -1.086, 16.425], [-4.882, 1.698, 16.378], [-7.537, -0.892, 16.456], [-2.235, 4.567, 16.365], [-7.49, 1.779, 18.994], [-4.866, -1.102, 18.91], [-2.189, 1.913, 18.867], [-4.85, 1.695, 18.965], [-2.23, 4.544, 18.891], [-7.525, -0.99, 18.961], [-6.111, 0.313, 20.653], [-3.536, 3.074, 20.579], [-1.001, 0.416, 20.481], [-6.142, 3.096, 20.588], [-3.592, 0.353, 20.65], [-0.904, 3.168, 20.532], [-7.609, 1.83, 22.1], [-4.799, -1.211, 22.233], [-2.223, 1.772, 22.206], [-5.996, 0.538, 23.262], [-2.223, 4.491, 22.267], [-7.589, -1.03, 22.142], [-7.586, 1.832, 24.682], [-4.665, -0.932, 24.775], [-2.066, 1.952, 24.721]]}}], "notes_on_the_results": {"notes": ["the learned potential has this contact's own cell up to 7% from r²SCAN's, so its choice of cells is less sure", "the learned potential has no spin; in r²SCAN the moments were started parallel, and some may have turned over; no other start was tried, though another order may lie lower, and the real crystal may be antiferromagnetic or nonmagnetic"]}, "run_times": ["structure search with the learned potential PET-MAD (141 atoms): 1,150 s on 16 vCPUs (AMD EPYC).", "r²SCAN relaxation in our DFT code (141 atoms): 2,405 s on 16 vCPUs (Intel Xeon).", "r²SCAN relaxation of a contact's cell in our DFT code, 2 runs (141 atoms): 727 to 1,091 s each on 32 vCPUs (AMD EPYC, Intel Xeon).", "r²SCAN single point of a contact's cell in our DFT code (141 atoms): 271 s on 60 vCPUs (AMD EPYC).", "r²SCAN single point of the bulk semiconductor in our DFT code (4 atoms): 3 s on 16 vCPUs (AMD EPYC).", "r²SCAN single points of the bulk references in our DFT code, 2 runs (4 to 6 atoms): 4 to 24 s each on 8 vCPUs (AMD EPYC, Intel Xeon).", "r²SCAN single points of the bulk references in our DFT code, 4 runs (1 to 4 atoms): 3 to 7 s each on 16 vCPUs (AMD EPYC).", "r²SCAN relaxation of the bulk contact, strained and unstrained, in our DFT code (6 atoms): 90 s on 4 vCPUs (AMD EPYC)."]}